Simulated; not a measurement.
{"title": "OH• breaking the Si–Si back bond of (*Si)(*SiH)Si(OH)₂, on Si(110), with one H on each top Si atom (after 1 H₂O)", "sort": "a radical's attack on a back bond", "process": "chemical etching, by neutral molecules or atoms in a vacuum, with no ions, light or solvent", "equation": "(*Si)(*SiH)Si(OH)₂ + OH(g) → (*SiH)Si(OH)₃ + *Si•", "notation": "A star marks an atom that is bound to the rest of the solid, a dot a dangling bond, and (g) one molecule or atom in the gas.", "surface": "Si(110), with one H on each top Si atom. On the reacting Si atom, OH took the place of H. The surface had already been through (*Si)(*SiH)₂Si(OH) + H₂O(g) → (*Si)(*SiH)Si(OH)₂ + *SiH₂. Each earlier step gave the lowest such product that a search found, whatever its barrier.", "molecules": ["OH, hydroxyl radical"], "series": [{"series": "A radical breaks one of a surface atom's bonds (the etchant: OH; the surface: Si(110), with one H on each top Si atom; the site: 1; the atom's end groups: (OH)₂; the atom's bonds to the solid: 2; the atom that the radical attacks: the reacting one; the earlier steps: 1 × H₂O; the kind of bond: one to the solid)", "what_changes": "the bond", "here": "to *Si (a back bond)"}, {"series": "A radical breaks one of a surface atom's bonds (the etchant: OH; the atom's end groups: (OH)₂; the atom's bonds to the solid: 2; the atom that the radical attacks: the reacting one; the earlier steps: 1 × H₂O; the kind of bond: one to the solid)", "what_changes": "the surface and its site, and where an atom has unlike bonds the one that breaks", "here": "Si(110), with one H on each top Si atom; site 1; (*Si)(*SiH)Si(OH)₂; bond to *Si (a back bond)"}, {"series": "A radical breaks one of a surface atom's bonds (the etchant: OH; the surface: Si(110), with one H on each top Si atom; the site: 1; the atom's end groups at first: (OH); the atom that the radical attacks: the reacting one; the kind of bond: one to the solid; the earlier steps' gas: H₂O)", "what_changes": "the number of earlier steps on that atom, and where an atom has unlike bonds the one that breaks", "here": "1, (*Si)(*SiH)Si(OH)₂, bond to *Si (a back bond)"}], "method": {"slab": "The slab was cut from the bulk crystal, with 5 atomic layers and an H-capped back. The lowest layer and its H are held. For this record DFT relaxed all but the 24 held atoms of the slab's 88 (Si₆₀H₂₆O₂), in a periodic cell of 11.53 by 10.87 Å at 90° (1.25 nm²) that is 25 Å high.", "dft": "Plane-wave PAW DFT, with a cutoff of 540 eV (around which the plane waves fade out), a 2×2 mesh of k-points shifted from Γ by 0.5 and 0.5 of a step, Gaussian smearing of 0.01 eV and a dipole correction. Each gas is one molecule in a box, at the same cutoff. Structures were converged on r²SCAN+rVV10's own forces, to 0.03 eV/Å unless a doubt says otherwise, by our optimiser, in which a learned potential only chooses the next point. Each energy is then a single point with a search for lower electronic states, magnetic ones included. The values in HSE06-D3(BJ), rev-vdW-DF2 and RPBE are such single points on r²SCAN+rVV10's structures, and not those methods' own minima or saddles. RPBE has no dispersion term, so can put a state that dispersion binds, as it does a large adsorbed molecule, far too high.", "search": "Paths were searched with the potential PET-MAD (PET-MAD-S 1.6, learned from r²SCAN without spin), with D3(BJ) added. From 1 choice of reacting atoms it relaxed 80 poses with the bonds half made, tried to climb from 16 of them to saddles, and drove the bonds from 10 other starts, and found 3 paths, repeats included. One of the lowest paths was then tried in DFT. A path, or another reaction altogether, may exist. Beside those counts, a second search from 35 new starts, with another learned potential, offered DFT no further path. Paths that begin after some other reaction were refused. That was so for 7 of the first search's tries, so another reaction may come first. Products with no other broken bond were also sought from every side of the bond. In a further try DFT led the etchant to the bond along 5 open lines, which PET-MAD had helped to choose. On a line, one of the etchant's atoms was held near points 0.2 Å apart while the rest relaxed roughly, and was then let go. Saddles were sought freely from the humps of any line that ended as asked. Of 5 starts, none gave the step's new bonds with no other change, and 5 took the etchant to another atom or bond.", "zero_point_terms": "They are harmonic, from the vibrations of 13 atoms at and around the reacting bonds, with all the others held.", "warnings": "The optimiser's points go through the program's interface for dynamics, which can warn of a trajectory's energy whenever the search jumps to an unrelated structure. A real change of electronic state at a given structure shows against its single point, and is then listed as a doubt."}, "known_errors": ["For five abstractions of H from silanes and germane by H or Br atoms in the gas, whose measured activation energies are 0.03 to 0.22 eV, r²SCAN+rVV10 and HSE06-D3(BJ) gave no barrier, and CCSD(T) on r²SCAN+rVV10's paths was 67% too low, so all missed our mark. The highest step of one atom's removal didn't predict the measured activation energies of eight whole etches of Si and SiO₂, and missed our mark. Three of those, all by halogens or their atoms, had a stage for which no path to a stable product was found, and the other five were off by 0.8 eV on average (about 80%).", "In a random 44 steps with a whole barrier, a harder search from another seed moved that by a mean 0.04 eV (3%), and lowered no highest saddle by over 0.05 eV, but in two it found only a barrier 0.3 or 0.5 eV (5 or 48%) higher. Of eight with a partial or stray path, it lowered one by 1.05 eV (75% of those barriers' mean). Of 11 with no barrier, it gave a saddle in one. ", "Energies are electronic ones, extrapolated to no smearing, with no zero-point, thermal or entropy terms and no spin–orbit coupling. They hold for this slab and coverage, and the slab's size wasn't varied for this case.", "A surface that earlier steps prepared may not be in its lowest form. ", "So the lack of a path doesn't show that this step is hard.", "An earlier step can leave the site far uphill, by up to 4 eV on diamond and SiC and about 1 eV on H-ended (110) faces of Si and Ge. The next step can relieve that strain, which may then be half or more of its reaction energy."], "doubts": ["Semilocal DFT spreads an unpaired electron too widely, which usually lowers a radical's barriers, and can remove them."], "reacting_bonds": {"mechanism_searched": "The radical binds to the reacting Si atom, and the bond parts. An attack on the bond's other atom is another step.", "where_the_product's_search_began": "directly", "bonds_to_form": ["Si49–O89"], "bonds_to_break": ["Si49–Si46"]}, "outcome": "No path for this step was found, so the barrier is unknown. The search ended thus: “It reacted in another way first.” The product is the lowest that a separate search with the potential found, relaxed by DFT.", "values": [{"quantity": "barrier", "definition": "No path was found.", "eV": null}, {"quantity": "reaction energy", "definition": "The energy of the surface after the step less that of the reactants apart. It's negative where the step releases energy.", "eV": {"r²SCAN+rVV10": -3.53, "HSE06-D3(BJ)": -3.37, "rev-vdW-DF2": -3.57, "RPBE": -3.45}, "agreement": "The slab's 3 methods with dispersion agree on the sign, and span 0.20 eV, or 6% of r²SCAN+rVV10's value. RPBE, without dispersion, has the same sign as r²SCAN+rVV10.", "zero_point_term_to_add_eV": {"r²SCAN+rVV10": 0.12}}], "states": {"about": "All of these are r²SCAN+rVV10's, unless a key names another method. An atom's number is its place in the cell, and a bonded neighbour is any atom within about 1.3 times the sum of the covalent radii, which at a saddle can be a mere contact. Energies count from the surface before the step, with any arriving gas far away. Stiff vibrations are the harmonic ones above 1300 cm⁻¹, of the atoms around the reacting bonds alone. Bader's charges are left out where their basins were doubtful, and on a slab with covalent bonds between like atoms, where their signs can mislead. Löwdin's are on another scale, and are too positive by the electrons that their orbitals miss, as their mean shows. Atoms' moments are Hirshfeld's. A slab's gap and edges are those of the whole thin slab at its k-points, surface states and underside included, so they aren't the material's own. Those points omit Γ, so they can overstate even the slab's gap, and serve only to compare states. Where a molecule has no bound empty level, its LUMO is a state of its box. The dipole is the whole cell's, and is positive where its positive end is on top.", "in_order": [{"state": "the surface before the step", "is": "a minimum", "lengths_Å": {"Si49–Si46": 2.41}, "stiff_vibrations_per_cm": [2145, 3779, 3808], "bonded_neighbours_Å": {"Si46": "Si39 2.35, Si37 2.36, Si28 2.40, Si49 2.41", "Si49": "O84 1.66, O86 1.67, Si58 2.37, Si46 2.41"}, "loewdin_charges_e": {"Si46": -0.05, "Si49": 1.07, "mean of all atoms": 0.04}, "gap_eV": {"r²SCAN+rVV10": 2.03, "HSE06-D3(BJ)": 2.47}, "band_edges_from_the_vacuum_eV": {"r²SCAN+rVV10": {"highest_filled": -5.17, "lowest_empty": -3.14}, "HSE06-D3(BJ)": {"highest_filled": -5.42, "lowest_empty": -2.94}}, "dipole_e_Å": 0.07}, {"state": "the arriving gas", "is": "a molecule of HO", "stiff_vibrations_per_cm": [3717], "bonded_neighbours_Å": {"O89": "H90 0.97"}, "loewdin_charges_e": {"O89": -0.36, "mean of all atoms": 0.04}, "moments_muB": {"molecule": 1.0, "O89": 0.96}, "homo_lumo_gap_eV": {"r²SCAN+rVV10": 2.34, "HSE06-D3(BJ)": 4.1}}, {"state": "the surface after the step", "is": "a minimum", "energy_eV": -3.53, "lengths_Å": {"Si49–O89": 1.64, "Si49–Si46": 4.53}, "stiff_vibrations_per_cm": [2143, 3711, 3855, 3857], "bonded_neighbours_Å": {"Si46": "Si28 2.33, Si37 2.33, Si39 2.33", "Si49": "O84 1.63, O89 1.64, O86 1.64, Si58 2.35", "O89": "H90 0.97, Si49 1.64"}, "loewdin_charges_e": {"Si46": -0.02, "Si49": 1.52, "O89": -0.75, "mean of all atoms": 0.04}, "moments_muB": {"cell": 1.0, "Si46": 0.51}, "gap_eV": {"r²SCAN+rVV10": 1.1, "HSE06-D3(BJ)": 1.44}, "band_edges_from_the_vacuum_eV": {"r²SCAN+rVV10": {"highest_filled": -5.17, "lowest_empty": -4.07}, "HSE06-D3(BJ)": {"highest_filled": -5.39, "lowest_empty": -3.95}}, "dipole_e_Å": -0.04}]}, "structures": {"about": "Positions in Å of the reacting groups and the atoms that hold them, with the vacuum along +z. The minima and saddles are r²SCAN+rVV10's. The slab is periodic in its plane, so two bonded atoms may be printed a cell apart.", "the surface before the step": "Si28 5.77 4.05 11.15; Si37 3.88 1.35 13.00; Si39 7.73 1.30 13.01; Si46 5.82 2.68 13.11; Si49 6.17 3.68 15.27; Si58 7.72 5.44 14.94; O84 7.02 2.66 16.27; O86 4.83 3.75 16.26", "the surface after the step": "Si28 5.76 4.09 11.04; Si37 3.84 1.33 12.97; Si39 7.71 1.35 12.99; Si46 5.77 2.64 12.86; Si49 6.74 4.58 16.84; Si58 7.97 5.63 15.13; O84 5.63 5.56 17.53; O86 7.84 4.32 18.03; O89 6.15 3.11 16.42; H90 5.79 3.01 15.53"}, "run_times": ["relaxations with the learned potential PET-MAD and D3(BJ), 2 runs (85 to 88 atoms): 78 to 263 s each on 8 vCPUs (AMD EPYC, Intel Xeon).", "r²SCAN+rVV10 relaxation, with the learned potential PET-MAD choosing the steps, 12 runs (85 to 90 atoms): 27 to 244 s each on 16 vCPUs (AMD EPYC, Intel Xeon).", "r²SCAN+rVV10 single point, with a search for lower electronic states, 12 runs (85 to 90 atoms): 62 to 255 s each on 16 vCPUs (AMD EPYC, Intel Xeon).", "search for the lowest product with the learned potential PET-MAD and D3(BJ), 3 runs (88 to 90 atoms): 236 to 601 s each on 16 vCPUs (AMD EPYC).", "r²SCAN+rVV10 relaxation of a molecule in the DFT code, with the learned potential PET-MAD choosing the steps, 2 runs (2 to 3 atoms): 9 to 37 s each on 8 vCPUs (AMD EPYC).", "r²SCAN+rVV10 single point of a molecule in the DFT code, with a search for lower electronic states, 2 runs (2 to 3 atoms): 13 to 32 s each on 8 vCPUs (AMD EPYC, Intel Xeon).", "search for the step's paths with the learned potential PET-MAD and D3(BJ), 2 runs (90 atoms): 1,296 to 1,393 s each on 16 vCPUs (AMD EPYC).", "starts for a second search with the learned potential PET-MAD and D3(BJ), 2 runs (90 atoms): 260 to 311 s each on 8 vCPUs (AMD EPYC, Intel Xeon).", "searches for saddles and their ends with a learned potential, and not DFT, 2 runs (90 atoms): 28 to 151 s each on one shared H100.", "r²SCAN+rVV10 search for saddles and their ends in the DFT code, with the learned potential PET-MAD choosing the steps, 2 runs (90 atoms): 3,234 to 3,270 s each on 16 vCPUs (Intel Xeon).", "rev-vdW-DF2 single point of a molecule in the DFT code, with a search for lower electronic states (2 atoms): 16 s on 8 vCPUs (AMD EPYC).", "RPBE single point of a molecule in the DFT code, with a search for lower electronic states (2 atoms): 13 s on 8 vCPUs (Intel Xeon).", "HSE06-D3(BJ) single point of a molecule in the DFT code, with a search for lower electronic states (2 atoms): 14 s on 8 vCPUs (Intel Xeon).", "rev-vdW-DF2 single point, with a search for lower electronic states, 4 runs (88 to 90 atoms): 65 to 234 s each on 16 vCPUs (Intel Xeon).", "RPBE single point, with a search for lower electronic states, 4 runs (88 to 90 atoms): 59 to 241 s each on 16 vCPUs (Intel Xeon).", "HSE06-D3(BJ) single point, with a search for lower electronic states, 4 runs (88 to 90 atoms): 15 to 23 s each on one H100.", "r²SCAN+rVV10 force constants by finite differences in the DFT code, 4 runs (88 to 90 atoms): 493 to 1,714 s each on 16 vCPUs (AMD EPYC, Intel Xeon).", "r²SCAN+rVV10 force constants by finite differences in the DFT code (2 atoms): 70 s on 8 vCPUs (AMD EPYC).", "search for open lines to the bond with the learned potential PET-MAD and D3(BJ) (90 atoms): 869 s on 16 vCPUs (AMD EPYC).", "r²SCAN+rVV10 search for a direct attack in the DFT code, with the learned potential PET-MAD choosing the steps, 5 runs (90 atoms): 715 to 2,412 s each on 16 vCPUs (AMD EPYC, Intel Xeon).", "search for an intact product with the learned potential PET-MAD and D3(BJ) (90 atoms): 636 s on 16 vCPUs (AMD EPYC)."]}